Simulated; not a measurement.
{"formula": "BiScTe3", "space_group": "R3m", "property": "point defect", "of": {"defect": "Mg on Sc's site"}, "method": {"name": "r²SCAN+rVV10 supercell at one k-point, searched from several starting structures in PBEsol, corrected for its size, and set against HSE06's band edges", "program": "VASP 6.6.1, with our DFT code for the band edges and the permittivity, and pydefect 0.10.1 for the correction", "known_error": "Twenty-four acceptors' levels were 0.26 eV from measured ones on average, and mostly too deep; formation energies were 0.5 eV off for Schottky and Frenkel pairs, nearly all in halides, and a like calculation of neutral oxygen vacancies was 0.8 eV off."}, "notes": ["Charges from +1 to −1 were calculated, in a supercell of 50 atoms whose images lie 11.2 Å apart. There, at one mean-value k-point, away from Γ, VASP relaxed nine defect structures with PBEsol, and then, with r²SCAN+rVV10, the best at each charge that the defect held. A relaxation stops, often at its first step in the second functional, once it is predicted to gain under 4 meV more in the first or 8 meV in the second, and that gain is counted. One that runs out of steps may have up to 50 meV left. The size correction (after Kumagai and Oba) uses a static permittivity of 17 to 43 by axis.", "Only the nearest neighbours are listed, so longer bonds may be left out.", "The remaining notes are on the crystal's structure and ground state.", "Without spin–orbit coupling, the gap in r²SCAN+rVV10 of a compound of Pb, Bi or Po can be far wider than the real one, as it is in PbTe and Bi₂Te₃.", "With spin–orbit coupling a gap in r²SCAN+rVV10 is usually too narrow, so it needn't be nearer the real one than the gap without."], "caution": "Some of these results are doubtful; see the notes after them.", "structure": {"cell": {"a": 4.248, "c": 30.965}, "sites": [["Bi", "3a", 0, 0, 0], ["Sc", "3a", 0, 0, 0.2038], ["Te", "3a", 0, 0, 0.3895], ["Te", "3a", 0, 0, 0.5946], ["Te", "3a", 0, 0, 0.8221]], "relaxed_in": "r²SCAN+rVV10", "starting_structure": "a calculated one, made by putting other elements into a structure from the Materials Project or the Crystallography Open Database and relaxing it with the learned potential PET-OMat"}, "values": {"host_band_gap_eV": 1.29, "stable_charges": [0, -1], "transition_levels": [{"charges": "0/-1", "above_valence_band_eV": 0.01, "below_conduction_band_eV": 1.28, "kind": "shallow acceptor"}], "formation_energy_with_fermi_level_at_valence_band_top_eV": {"0": 0.52, "-1": 0.53}, "formation_energy_with_fermi_level_in_mid_gap_eV": -0.12, "growth_for_these_energies": {"favours_the_defect": "most", "chemical_potentials_from_elements_at_0_K_eV": {"Mg": -1.97, "Sc": -3.47}, "in_equilibrium_with": ["the phases into which the crystal would decompose, in its place", "solid Sc₂Te₃ from the Materials Project", "solid MgTe from the Materials Project", "solid MgTe₂ from the Materials Project"]}}, "ground_state": {"method": "r²SCAN+rVV10", "program": "our DFT code", "energy_above_hull_meV_per_atom": 23, "magnetic_order": "none"}, "notes_on_the_results": {"notes": ["Aligned by the mean electrostatic potential, HSE06's valence-band top lies 0.11 eV below r²SCAN+rVV10's, and its conduction-band bottom 0.17 eV above r²SCAN+rVV10's, whose gap is 1.01 eV with the supercell's settings. Spin–orbit coupling is left out, and may narrow that gap by up to about 1 eV. Unless it is said below, a deep level stays put while those edges move, so its depth changes by that edge's shift.", "The level (0/−1) is shallow: no deeper state of its hole was found by a search that began in PBEsol, and a hydrogen-like model with a calculated band mass of 0.59 free-electron masses binds it by under 0.01 eV.", "At a charge of −1, it has 6 Te at 2.85 to 3.15 Å, where Sc had 6 Te at 2.87 to 3.03 Å.", "These energies put the crystal 23 meV per atom above its competing phases of other formulas, which is within the functional's error, so it is taken as level with them, which narrows the chemical potentials' range or fixes them.", "With the Fermi level at the valence-band top, the formation energy is 1.72 eV at a charge of +1. By these runs that charge is never stable, and in a larger cell the defect may not keep it.", "With the Fermi level less than 0.76 eV below the conduction-band bottom its energy is below zero, so it would form until it had pushed the Fermi level back."]}, "run_times": {"this_property": ["Our DFT code, r²SCAN single point, 2 runs (5 atoms): 5 s (64 k-points) and 17 s (338 k-points) on 4 vCPUs (Intel Xeon).", "Our DFT code, r²SCAN single point with band energies, 5 runs (5 atoms): from 4 s (121 k-points, bands at 4 k-points) to 8 s (64 k-points, bands at 49 k-points) on 4 vCPUs, summing to 30 s.", "Our DFT code, HSE06 single point with band energies (5 atoms, 100 k-points, bands at 3 k-points): 93 s on 16 vCPUs (AMD EPYC).", "Our DFT code, r²SCAN DFPT Γ-point phonons, permittivity and Born charges with their ground state (5 atoms, 169 k-points, further k-points of its own for the field's response): 38 s on 16 vCPUs (AMD EPYC).", "pydefect, finite-size charge corrections, 8 runs: 2 to 3 s each on 4 vCPUs (AMD EPYC), summing to 18 s.", "Its runs, timed or not, include those on the perfect crystal, and any on an element, but not those behind its hull of competing phases."]}}